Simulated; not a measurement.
{"formula": "Li2ZnSnSe4", "space_group": "Pc", "property": "the band gap in LAK, TASK, mTASK or HLE17, semilocal stand-ins for a hybrid", "method": {"name": "a meta-GGA made for gaps, starting from the crystal as relaxed in r²SCAN", "program": "VASP 6.6.1", "settings": {"functional": "HLE17"}, "run_in": "HLE17", "in_general": "Each meta-GGA is self-consistent on the ground state's structure and magnetic order, without spin–orbit coupling. In our tests against measured gaps, mean errors for s–p semiconductors and wide-gap insulators were: TASK +0.1 and −0.5 eV, mTASK +0.4 and +0.5, LAK −0.2 and −2.4, HLE17 −0.3 and −1.7, and r²SCAN −0.6 and −2.5. All were low for oxides with empty d shells, and TASK averaged −0.7 in oxides and fluorides. VASP gives the levels, and our own scripts find the band edges. Any check in GPAW calls Libxc through a wrapper of our own for LAK and HLE17, and makes some of its PAW files afresh.", "caveats": ["HLE17's authors scaled its exchange and correlation empirically, partly to match semiconductors' measured band gaps, and this crystal may have been among those used."]}, "structure": {"cell": {"a": 6.732, "b": 7.068, "c": 10.738, "beta": 128.78}, "sites": [["Li", "2a", 0, 0.1598, 0], ["Li", "2a", 0.2534, 0.335, 0.755], ["Zn", "2a", 0.7475, 0.3249, 0.2509], ["Sn", "2a", 0.4995, 0.1729, 0.5028], ["Se", "2a", 0.1166, 0.1822, 0.4982], ["Se", "2a", 0.382, 0.3277, 0.2515], ["Se", "2a", 0.6275, 0.1673, 0.0086], ["Se", "2a", 0.8689, 0.3455, 0.7507]], "relaxed_in": "r²SCAN", "starting_structure": "a measured one from the Crystallography Open Database"}, "values": {"band_gap_in_HLE17_in_eV": 2.04, "excess_of_the_least_direct_gap_over_the_band_gap_in_HLE17_in_eV": 0}, "notes_on_the_results": {"notes": ["Band gap in HLE17, by VASP, on the structure that r²SCAN gave: 2.04 eV, direct, at Γ.", "Band gap in r²SCAN itself, by our DFT code in the ground state: 2.07 eV, direct, at Γ."]}, "run_times": {"this_calculation": ["VASP, HLE17 ground state and band-edge search (16 atoms, 36 k-points): 6.1 min on 16 vCPUs (Intel Xeon)."]}}